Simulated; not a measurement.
{"fragment": "CH2NH2", "formula": "CH4N", "face": "RhAl(110)", "about": "Part of a network of reactions for the thermal atomic layer deposition of RhAl on itself. The slab was cut from the crystal at rev-vdW-DF2's lattice (a = 2.990 Å), and is 6.4 Å thick, with its lowest 50% of atoms held and Al and Rh outermost. In rev-vdW-DF2 it had the lowest surface energy of 8 endings of 5 low-index faces that aren't polar, each in its smallest cell, at chemical potentials midway between those of the film's equilibria with its two neighbouring solids. In rev-vdW-DF2's tests of this slab with Cl, CO and an adatom, a finer k-mesh than the energies' moved an energy of adsorption by up to 0.04 eV (2.3%), a wider cell (where the site was the same) by 0.009 eV (0.5%), and more held layers by 0.06 eV (3.7%), where the percentages are of those energies' mean size.", "method": "Plane-wave PAW DFT. rev-vdW-DF2 made the structures and vibrations, from starts that learned potentials proposed, and r²SCAN+rVV10, optB88-vdW and RPBE are single points on those structures. optB88-vdW is close kin to rev-vdW-DF2, so their agreement shows little, and RPBE has no dispersion, so it binds large fragments too weakly. A star marks what is adsorbed. Each fragment is alone in its cell on a clean face, where a film that grows is crowded and rough. Energies are electronic, with no zero-point energy unless they say so. The slab is Al32Rh32, with its lowest 32 atoms held, in a cell of 1.01 nm² by 22.5 Å, with a dipole correction. Its k-mesh is 2×2 shifted for structures and 3×3 for energies, which are extrapolated from a Gaussian smearing of 0.2 eV. Each energy had a search for lower electronic states. rev-vdW-DF2's also tested for a magnet, and the other methods have spin only where it found one. Free molecules and solids were relaxed in rev-vdW-DF2 too, in cells and meshes of their own, and each method has one cutoff for them and the slab. Atoms count as bonded within 1.22 times the sum of their covalent radii plus 0.1 Å, and hollows of different stacking aren't told apart. Wavenumbers are with the slab held still, so by the reduced mass the stretch of a bond to one of its atoms is too low, by up to about half where that atom is much the lighter.", "search": "The learned potential PET-MAD relaxed 40 starts, which were made by docking it at random sites. It then tried 16 changes to the lowest. Another learned potential relaxed 96 more starts. DFT relaxed 2 of the proposed structures.", "known_errors": ["Against 9 binding energies of H, O and small molecules on Ru, Rh and Ir, derived from measurements, the mean absolute error was 0.33 eV (29% of the mean size) in rev-vdW-DF2, 0.49 (43%) in r²SCAN+rVV10, 0.33 (29%) in optB88-vdW and 0.29 (25%) in RPBE. In rev-vdW-DF2, all of them were too strong. RPBE's error is mostly that of NH₃ and two alkanes, which it binds too weakly or not at all. In rev-vdW-DF2, 7 differences between them of over 0.2 eV (0.61 on average) were 25% off, and 100% had the right sign. So rev-vdW-DF2 missed our pass mark (0.2 eV and 25%, with differences under 50% off and 85% right in sign). Trends between faces are barely tested. No measured case had a halogen, a precursor or a large ligand, or was on Mo or a compound.", "A random 75 early fragments were searched again, about three times as hard and from another seed. In rev-vdW-DF2 that found a state over 0.1 eV lower (3% of a mean formation energy) in 6 of them, by at most 0.8 eV. The larger ones among them had had about 50 to 65 starts on PET-MAD, where later ones have 112."], "formation_energy_eV": {"reaction": "CH4(g) + NH3(g) → CH2NH2* + 1.5 H2(g)", "rev-vdW-DF2": 0.63, "r²SCAN+rVV10": 0.69, "optB88-vdW": 0.62, "RPBE": 1.44, "range": "0.82 eV, 97% of their mean size (0.07 eV without RPBE)", "signs": "agree"}, "in_rev-vdW-DF2": {"bonded": "C to 1 Rh; N to 1 Al", "bonds_to_the_slab_Å": {"C1–Rh(s)": [2.16], "N4–Al(s)": [2.03]}, "own_bonds_Å": {"C1–H2": 1.1, "C1–H3": 1.1, "C1–N4": 1.51, "N4–H5": 1.03, "N4–H6": 1.03}, "bader_charge_e": -0.34, "bader_charges_e": {"C1": 0.09, "H2": 0.02, "H3": -0.0, "N4": -1.18, "H5": 0.37, "H6": 0.37}, "work_function_eV": {"clean": 5.05, "with_it": 4.22}, "d_band_centre_of_the_bonded_atoms_when_clean_eV": -1.61, "largest_move_of_a_slab_atom_Å": 0.16, "poses_and_their_eV_above_it_on_the_structures_mesh": [["C to 1 Rh; N to 1 Al", 0.0], ["C to 1 Rh; N to 1 Rh", 0.17]], "structure_Å": "C1 0.00 0.00 1.98; H2 -0.89 0.27 2.56; H3 0.85 0.54 2.40; N4 0.27 -1.48 2.11; H5 -0.57 -1.96 2.46; H6 1.04 -1.69 2.75; Rh(s) -0.44 0.51 -0.07; Al(s) 0.49 -1.97 0.15"}, "run_times": ["a search for a fragment's poses with the learned potential PET-MAD (70 atoms): 101 s on 16 vCPUs (AMD EPYC).", "relaxations with a learned potential, and not DFT (70 atoms): 14 s on one shared H100.", "rev-vdW-DF2 relaxation of a slab, 3 runs (64 to 70 atoms): 21 to 57 s each on 16 vCPUs (AMD EPYC).", "rev-vdW-DF2 single point on a slab, with a search for lower electronic states, 3 runs (64 to 70 atoms): 12 to 260 s each on 16 vCPUs (AMD EPYC, Intel Xeon).", "r²SCAN+rVV10 single point on a slab, with a search for lower electronic states, 2 runs (64 to 70 atoms): 55 to 79 s each on 16 vCPUs (AMD EPYC).", "optB88-vdW single point on a slab, with a search for lower electronic states, 2 runs (64 to 70 atoms): 19 to 26 s each on 16 vCPUs (AMD EPYC).", "RPBE single point on a slab, with a search for lower electronic states, 2 runs (64 to 70 atoms): 16 to 26 s each on 16 vCPUs (AMD EPYC).", "rev-vdW-DF2 force constants of an adsorbate by finite differences in the DFT code (70 atoms): 307 s on 16 vCPUs (AMD EPYC)."]}